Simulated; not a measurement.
{"formula": "SrCaPd2", "space_group": "P4/mmm", "property": "optical response and colour of a metal", "method": {"name": "r²SCAN", "program": "dft", "known_error": "In our tests on 21 metals, its reflectance near 633 nm missed the measured one by 4 percentage points in the median, but by 19 to 28 in copper, TiN and AuAl₂, and in an earlier test by 38 in VN."}, "notes": ["The spectrum is that of independent particles, without local fields or spin–orbit coupling. The free electrons' damping isn't calculated, but taken as 0.1 eV. The transitions between bands are smeared by 0.1 eV, and their lifetimes, which would smooth peaks and dips, are left out.", "A reflectance is a flat surface's at normal incidence, and the colour is that of its mirror reflection in daylight. They and ε are means over polarisations. The film is free-standing and has that mean ε, and the sunlight is AM1.5G. The sphere is far smaller than the wavelength, and a value for a range is a mean over photon energy.", "The lowest plasmon is taken as the first energy at which ε₁ rises through zero with an ε₂ under 2, or under 5 if that zero is sharp. The strongest peak of energy loss can lie far higher. Over 8 eV ε₁ often grazes zero, so the plasmon can be many eV wide, and another zero could have counted. Its energy hasn't been tested against measurement."], "values": {"unscreened_plasma_energy_of_free_electrons_eV": 3.65, "least_unscreened_plasma_energy_over_polarisations_eV": 3.53, "polarisation_of_plasmon_and_onset": "none, as they are those of the mean ε", "lowest_plasmon_eV": 9.73, "interband_onset_eV": null, "reflectance_percent": {"450 nm": 47, "550 nm": 63, "633 nm": 68, "650 nm": 69}, "permittivity_at_633_nm": {"ε1": -11, "ε2": 12}, "interband_ε2": {"0.5 eV": 26, "0.75 eV": 36, "1 eV": 42, "1.25 eV": 34, "1.5 eV": 25, "2 eV": 11, "3 eV": 5.9, "5 eV": 3.9}, "plasmonic_quality_−ε1/ε2_at_633_nm": 0.92, "colour_CIELAB": {"L*": 83, "a*": -1, "b*": 14, "C*": 14}, "sunlight_absorbed_by_an_opaque_piece_percent": 37, "daylight_through_a_10_nm_film_percent": 42, "width_of_hyperbolic_range_eV": 0.0, "absorption_of_a_small_sphere_in_water_um2_per_um3": {"400 to 700 nm": 34, "700 to 1350 nm": 4.7}, "mean_interband_ε2_from_800_to_2500_nm": 34}, "structure": {"cell": {"a": 3.618, "c": 7.17}, "sites": [["Sr", "1a", 0, 0, 0], ["Ca", "1b", 0, 0, 0.5], ["Pd", "2h", 0.5, 0.5, 0.2788]], "relaxed_in": "r²SCAN", "starting_structure": "a calculated one from the Alexandria database"}, "ground_state": {"method": "r²SCAN", "program": "dft", "energy_above_hull_meV_per_atom": 49, "magnetic_order": "none"}, "notes_on_the_results": {"notes": ["The free electrons' plasma energy is 3.65 eV (3.5 across c and 3.9 along c). The mean ε₁ first rises through zero at 0.64 eV, but with an ε₂ of 37 that is too damped to count as a plasmon. The lowest zero that is sharp, or has little loss, is the plasmon at 9.73 eV.", "Up to 8 eV, the mean ε₂ of the transitions between bands has local peaks of 42 at 1.0 eV and 5.5 at 6.2 eV. It is already over 1 at 0.3 eV, the lowest energy that is looked at, so no onset is given. A clear window, in which it stays under 1 just above the plasmon, is looked for only where the plasmon lies under 5 eV.", "Between 0.5 and 5 eV, a small sphere of it in water absorbs with its most prominent peak at 4.21 eV, where its cross-section for each volume is 74 μm² per μm³ and ε is −0.71 + 3.6i for the polarisation that absorbs most. The sphere's plasmon needs ε₁ near −3.5 and a small ε₂.", "From 6.59 eV to 6.80 eV, ε₁ is negative for one polarisation and positive for another, and that is the widest of several such stretches. But to count as hyperbolic it has to be larger in size than ε₂ in both, and no such range is 0.05 eV wide. Within that stretch it comes nearest at 6.72 eV, where ε is 0.26 + 4.4i across c and −0.26 + 4.0i along c.", "The remaining notes are on the crystal's structure and ground state.", "Another structure of this formula, one from Alexandria in space group Amm2, lies 33 meV per atom below the crystal."]}, "run_times": {"this_property": ["r²SCAN single point with independent-particle optics (4 atoms, 576 k-points, 76 bands, k·p interpolation between the k-points): 56 s on 4 vCPUs (Intel Xeon)."]}}